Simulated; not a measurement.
{"formula": "LaLuS3", "space_group": "Cmcm", "property": "Bader charges", "method": {"name": "r²SCAN, with Bader's analysis of the density", "program": "our DFT code", "known_error": "In our tests on over 100 crystals, our DFT code's and VASP's mean charges of an element differed by 0.01 e in the median, and by about 0.3 e at most, in perchlorates, where our DFT code's match a calculation with all the electrons."}, "notes": ["A Bader charge is not an oxidation state: in a salt it's usually smaller, and in an alloy it also counts how the atoms share the space.", "Our own script averages the atoms' charges, and gives any maximum of the density on a bond between two like atoms of a non-metal or metalloid to those atoms."], "values": {"mean_charges_e": {"La": 1.94, "Lu": 1.99, "S": -1.31}, "mean_basin_volumes_Å3": {"La": 20.6, "Lu": 13.7, "S": 28.0}}, "structure": {"cell": {"a": 3.921, "b": 12.634, "c": 9.545}, "sites": [["La", "4c", 0, 0.254, 0.25], ["Lu", "4a", 0, 0, 0], ["S", "4c", 0, 0.917, 0.25], ["S", "8f", 0, 0.3602, 0.5612]], "relaxed_in": "r²SCAN", "starting_structure": "a calculated one from the Open Quantum Materials Database"}, "ground_state": {"method": "r²SCAN", "program": "our DFT code", "energy_above_hull_meV_per_atom": 0, "magnetic_order": "none"}, "notes_on_the_results": {"notes": ["The remaining notes are on the crystal's structure and ground state.", "At its size, the gap in r²SCAN is typically 20 to 40% too narrow, by our tests, and can be under half the real one."]}, "run_times": {"this_property": ["Our DFT code, r²SCAN single point with Bader charges (10 atoms, 160 k-points): 45 s on 4 vCPUs (Intel Xeon)."]}}